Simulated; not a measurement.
{"formula": "ScCu6Ga4", "space_group": "P-6m2", "property": "Bader charges", "method": {"name": "r²SCAN, with Bader's analysis of the density", "program": "our DFT code", "known_error": "In our tests on over 100 crystals, our DFT code's and VASP's mean charges of an element differed by 0.01 e in the median, and by about 0.3 e at most, in perchlorates, where our DFT code's match a calculation with all the electrons."}, "notes": ["Sites are numbered by element in the order of the structure's list, and are given only where an element's atoms differ by 0.05 e or more.", "A Bader charge is not an oxidation state: in a salt it's usually smaller, and in an alloy it also counts how the atoms share the space.", "Our own script averages the atoms' charges, and gives any maximum of the density on a bond between two like atoms of a non-metal or metalloid to those atoms.", "Electrons between the atoms, as in an electride, count as an atom's unless the density has a maximum there."], "structure": {"cell": {"a": 6.816, "c": 3.887}, "sites": [["Sc", "1a", 0, 0, 0], ["Cu", "3j", 0.5397, 0.4603, 0], ["Cu", "3k", 0.2081, 0.7919, 0.5], ["Ga", "1c", "1/3", "2/3", 0], ["Ga", "3k", 0.8095, 0.1905, 0.5]], "relaxed_in": "r²SCAN", "starting_structure": "a calculated one from the Alexandria database"}, "values": {"mean_charges_e": {"Sc": 1.58, "Cu": -0.23, "Ga": -0.05}, "charges_of_unlike_sites_e": {"Cu1": -0.18, "Cu2": -0.29, "Ga1": 0.09, "Ga2": -0.1}, "mean_basin_volumes_Å3": {"Sc": 12.5, "Cu": 13.8, "Ga": 15.2}}, "ground_state": {"method": "r²SCAN", "program": "our DFT code", "energy_above_hull_meV_per_atom": 74, "magnetic_order": "none"}, "run_times": {"this_property": ["Our DFT code, r²SCAN single point with Bader charges (11 atoms, 832 k-points): 83 s on 4 vCPUs (Intel Xeon)."]}}